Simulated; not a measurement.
{"formula": "HgCdO2", "space_group": "C2/m", "property": "point defect", "of": {"defect": "interstitial Hg"}, "method": {"name": "HSE06 supercell at one k-point, with the atoms relaxed from where r²SCAN left them after a search in PBEsol, and corrected for its size, with r²SCAN's changes of energy in a larger supercell of 128 atoms", "program": "VASP 6.6.1, with our DFT code for the band gap and the permittivities, and pydefect 0.10.1 for the correction", "known_error": "This sort of defect wasn't checked systematically, but donors' levels deeper than 0.1 eV were 0.3 eV from measured ones on average, and anion vacancies' 0.5 eV; those tests had no larger supercell and no relaxation in the hybrid."}, "notes": ["Charges from +2 to 0 were calculated, in a supercell of 64 atoms whose images lie 10.5 Å apart. There, at one mean-value k-point, away from Γ, VASP relaxed nine defect structures with PBEsol, and then, with r²SCAN, the best at each charge that the defect held. A relaxation stops, often at its first step in the second functional, once it is predicted to gain under 4 meV more in the first or 8 meV in the second, and that gain is counted. One that runs out of steps may have up to 50 meV left. The size correction (after Kumagai and Oba) uses a static permittivity of 7.7 to 10.9 by axis.", "Each charge's spin was chosen at a k-point that splits degenerate levels, and in PBEsol unless another came close there, so a higher one may be the true one. Only its likeliest places were calculated, so a lower one may have been missed. Only the nearest neighbours are listed, so longer bonds may be left out.", "The remaining notes are on the crystal's structure and ground state.", "The gap of an oxide of Zn, Cd, In or tetravalent Sn in r²SCAN is often half the real one."], "caution": "Some of these results are doubtful; see the notes after them.", "values": {"host_band_gap_eV": 1.98, "stable_charges": [2, 0], "further_charges_may_be_stable": true, "transition_levels": [{"charges": "+2/0", "above_valence_band_eV": 1.38, "below_conduction_band_eV": 0.61}]}, "structure": {"cell": {"a": 6.036, "b": 3.473, "c": 6.241, "beta": 99.71}, "sites": [["Hg", "2a", 0, 0, 0], ["Cd", "2d", 0, 0.5, 0.5], ["O", "4i", 0.1336, 0, 0.3123]], "relaxed_in": "r²SCAN", "starting_structure": "a calculated one from the Materials Project"}, "ground_state": {"method": "r²SCAN", "program": "our DFT code", "energy_above_hull_meV_per_atom": 0, "magnetic_order": "none"}, "notes_on_the_results": {"notes": ["The perfect crystal gains by a distortion that a defect or a carrier set off in another calculation, so it is probably unstable at 0 K, and these numbers are for the undistorted form.", "VASP then relaxed the perfect cell and three of the defect's structures in HSE06, on the same lattice. The perfect cell's atoms moved by up to 0.01 Å, which gained 0.06 eV, and the defect's structures were given the same moves beforehand. The valence-band top is the perfect cell's highest level, moved by r²SCAN's step from its k-point to the true top. The gap of 1.98 eV is HSE06's by our DFT code on r²SCAN's structure, plus the 0.05 eV by which relaxing widened it at the cell's k-point. These values leave out spin–orbit coupling, which widens the ground state's gap by 0.04 eV.", "With r²SCAN, VASP also relaxed the states that are stable or nearly so in a larger supercell, of 128 atoms whose images lie 13.9 Å apart, and corrected them likewise. That changed their energies by +0.11 eV at +2, +0.05 eV at +1 and +0.09 eV at 0. HSE06 wasn't run in that cell, and its energies at those charges are given the same changes.", "As the Fermi level rises through the gap, the defect's charge goes from +2 to 0. (+2/0) lies 1.38 eV above the valence-band top and 0.61 eV below the conduction-band bottom. It takes more than one electron at once, but there the charge +1 lies 0.00 eV higher, so near that a negative U isn't shown. No negative state was found to be stable in the gap.", "Counting from the valence-band top, the study from r²SCAN's energies, in HSE06's gap of 1.93 eV on r²SCAN's structure, has (+2/+1) at 1.18 eV; (+1/0) at 1.23 eV.", "At a charge of +2, it has 2 O at 2.05 Å, and one Cd atom has moved 0.9 Å away from it. At a charge of 0, it has 3 O at 2.47 to 2.55 Å and 3 Hg at 2.69 to 2.78 Å, and one Hg atom has moved 1.0 Å away from it.", "The defect's own relaxation in HSE06 gained 0.02 eV at +2, 0.03 eV at +1 and 0.02 eV at 0.", "The following capture's numbers are only for information, and aren't settled, since one of its two states isn't counted as stable. At a charge of 0 the defect can capture a hole from the valence-band top, which frees 1.37 eV. The atoms then move, by 5.5 amu^½ Å in mass-weighted distance, and give 0.42 eV to phonons, so the emission peaks at 0.95 eV. Of that relaxation, 0.14 eV is the correction for the cell's size, mostly for the ions' polarisation beyond it. The motion and its forces are only those within the cell. By the forces that set off that motion, the phonons' mean energy is 34 meV, and so the Huang–Rhys factor is 13. That makes the band 0.28 eV wide at half its height in the cold, and 0.37 eV at 300 K. The two states' parabolas cross 0.53 eV up, which is the classical barrier to capture without light. Any error in HSE06's gap passes into these energies. This capture is at the level (+1/0), 1.37 eV above the valence-band top and 0.61 eV below the conduction-band bottom. That isn't among the levels above, since the state at a charge of +1 misses being stable by 0.00 eV where it comes nearest. In that state, with one unpaired electron and 67% of the atoms' spin on one Hg and three O, it has 3 O at 2.30 to 2.38 Å and 1 Hg at 2.69 Å, and one Hg atom has moved 1.0 Å away from it.", "No run was made at a negative charge, since the search stops where PBEsol shows no level of the defect's own for more electrons, so such a state isn't ruled out."]}, "run_times": {"this_property": ["Our DFT code, r²SCAN single point (4 atoms, 147 k-points): 7 s on 4 vCPUs (AMD EPYC).", "Our DFT code, HSE06 single point (4 atoms, 256 k-points): 23 s on 16 vCPUs (AMD EPYC).", "Our DFT code, r²SCAN single point with band energies (4 atoms, 288 k-points, bands at 4 k-points): 6 s on 4 vCPUs (AMD EPYC).", "Our DFT code, r²SCAN DFPT Γ-point phonons, permittivity and Born charges with their ground state (4 atoms, 324 k-points, further k-points of its own for the field's response): 33 s on 16 vCPUs (Intel Xeon).", "pydefect, finite-size charge corrections, 14 runs: 2 to 3 s each on 4 vCPUs, summing to 38 s.", "Its runs, timed or not, include those on the perfect crystal, and the semilocal search for the defect's structures."]}}